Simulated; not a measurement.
{"formula": "NbOIBr2", "space_group": "C2", "property": "spin–orbit splittings at the band edges", "method": {"name": "r²SCAN with spin–orbit coupling", "program": "dft", "known_error": "In our tests on 11 semiconductors with no atom heavier than tellurium, r²SCAN's split-off energies were typically 5% under the measured ones (in Carrier and Wei, arXiv:cond-mat/0403409), while its gaps are usually too narrow, and its spin splittings have had only one test against measurement (Sakano et al., arXiv:1205.3005)."}, "notes": ["The bands, and so the gap, were made self-consistent with spin–orbit coupling, with no atom moved.", "Coordinates of k are in the reciprocal axes of the conventional cell.", "The remaining notes are on the crystal's structure and ground state.", "The gap of a halide in r²SCAN+rVV10 is typically 25 to 35% too narrow, by our tests."], "structure": {"cell": {"a": 13.586, "b": 3.889, "c": 11.761, "beta": 117.07}, "sites": [["Nb", "4c", 0.1156, 0, 0.1886], ["O", "4c", 0.1063, 0.5385, 0.1769], ["I", "4c", 0.0987, 0.044, 0.4045], ["Br", "4c", 0.1045, 0.0531, 0.9526], ["Br", "4c", 0.1837, 0.5468, 0.7273]], "relaxed_in": "r²SCAN+rVV10", "starting_structure": "a calculated one from the Open Quantum Materials Database"}, "values": {"r²SCAN_gap_without_the_coupling_eV": 1.42, "r²SCAN_gap_with_the_coupling_eV": 1.31, "valence_top_at": "near k = (0.75, 0, −0.75)", "conduction_bottom_at": "near k = (0.94, 0.11, 0.03)", "valence_spin_splitting_meV": 90, "valence_spin_splitting_coefficient_α_eV_Å": 0.38, "conduction_spin_splitting_meV": 7}, "ground_state": {"method": "r²SCAN+rVV10", "program": "dft", "energy_above_hull_meV_per_atom": 0, "magnetic_order": "none"}, "notes_on_the_results": {"notes": ["Without the coupling, the valence edge at the zone-boundary point k = (1, 0, 0) has three levels within 688 meV. With it, the second pair of levels there lies 292 meV lower than the first, and the third 825 meV lower. The closest fit to one threefold level has a split-off energy of 413 meV. That doesn't count as a value, since levels so far apart may be unrelated, and fit by chance.", "Without the coupling, the conduction edge isn't a threefold level that lies clear of the other bands, so it gets no split-off energy.", "Spins at the valence edge: the band's two branches lie 90 meV apart. The edge lies 0.147 Å⁻¹ from the zone-boundary point k = (1, 0, 0), where time reversal makes them meet, and 28 meV higher than the band there. Near that point they part by 2αk, with a linear coefficient α of 0.38 eV Å roughly along [0 0 1] and next to nothing across it. The spins keep mostly to one axis, along [0 0 1]. Their component along it makes up 99% of their squared length, with each direction of k weighted by its splitting squared. Rashba's pattern makes up 0% of the spins' squared length, with the same weights.", "Spins at the conduction edge: the band's two branches lie 7.3 meV apart. The edge lies 0.181 Å⁻¹ from the zone-boundary point k = (1, 0, 0), where time reversal makes them meet, and 14 meV lower than the band there. That is more than the splitting, so the edge has been moved by something else, and no linear coefficient describes it. Close to that point the band's branches part by 2αk, with α of 0.07 eV Å roughly along [1 0 1], 0.05 along [2 0 −3], and under 0.05 at right angles to both, which doesn't count as the edge's."]}, "run_times": {"this_property": ["r²SCAN single point, 2 runs (10 atoms): 16 s (36 k-points) and 39 s (160 k-points) on 4 vCPUs (Intel Xeon).", "r²SCAN single point with band energies (10 atoms, 36 k-points, bands at 99 k-points): 20 s on 16 vCPUs (Intel Xeon).", "r²SCAN single point with band energies, 2 runs (10 atoms, 36 k-points): 24 s (bands at 15 k-points) and 34 s (bands at 31 k-points) on 4 vCPUs (Intel Xeon).", "r²SCAN+SOC single point with band energies (10 atoms, 36 k-points, with a search for the band edges over many further k-points): 25 s on 16 vCPUs (AMD EPYC).", "Together these used 20 vCPU-minutes."]}}